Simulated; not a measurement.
{"formula": "Ti2RhPd", "space_group": "P4/mmm", "property": "magnetic ordering temperature, exchange couplings and magnons", "method": {"name": "r²SCAN linear response, with a classical Monte Carlo", "program": "The DFT code and UppASD 6.0.2"}, "notes": ["The spins are turned slightly, with all the electrons free to relax, and the energy is mapped on E = −Σ J e·e over pairs of unit vectors, so a positive J favours parallel spins.", "The Curie–Weiss temperature is much rougher than an ordering temperature, and can have the wrong sign where couplings compete.", "A coupling's neighbours are the number of such pairs that an atom of its first site has, on average.", "The remaining notes are on the crystal's structure and ground state.", "r²SCAN can give a metal moments that are too large, or that the real one lacks, and can choose the wrong order."], "caution": "Some of these results are doubtful; see the notes after them.", "values": {"neel_temperature_K": 143, "mean_field_temperature_K": 243, "curie_weiss_temperature_K": 186, "model_keeps_the_order": true, "magnon_bandwidth_meV": 471, "fastest_magnon_speed_km_per_s": 18, "mean_spins_with_what_they_induce_μB": {"Ti": 0.6}, "chief_couplings": [{"pair": "Ti–Ti", "distance_Å": 2.88, "neighbours": 4, "spins": "parallel", "J_meV": 18.0}, {"pair": "Ti–Ti", "distance_Å": 3.63, "neighbours": 2, "spins": "opposed", "J_meV": -2.8}, {"pair": "Ti–Ti", "distance_Å": 4.08, "neighbours": 4, "spins": "parallel", "J_meV": -2.4}, {"pair": "Ti–Ti", "distance_Å": 4.63, "neighbours": 8, "spins": "opposed", "J_meV": 1.3}, {"pair": "Ti–Ti", "distance_Å": 5.46, "neighbours": 8, "spins": "opposed", "J_meV": -0.6}, {"pair": "Ti–Ti", "distance_Å": 7.26, "neighbours": 2, "spins": "parallel", "J_meV": 1.2}, {"pair": "Ti–Ti", "distance_Å": 7.4, "neighbours": 16, "spins": "opposed", "J_meV": -0.42}]}, "structure": {"cell": {"a": 4.075, "c": 3.63}, "sites": [["Ti", "2e", 0, 0.5, 0.5], ["Rh", "1a", 0, 0, 0], ["Pd", "1c", 0.5, 0.5, 0]], "relaxed_in": "r²SCAN", "starting_structure": "a calculated one from the Alexandria database"}, "ground_state": {"method": "r²SCAN", "program": "dft", "energy_above_hull_meV_per_atom": 50, "magnetic_order": "antiferromagnetic"}, "notes_on_the_results": {"notes": ["In this calculation it is a metal.", "All of one atom's couplings add up to: Ti +62.7 meV. In such a sum each counts as positive where it favours this order. The model fades them out between 12 and 24 Å, and each sum is of the faded ones, though the chief couplings are given whole. In the model, parallel spins lie 7.3 meV per spin above this order, with the structure held.", "In the model this order is stable against every small turn, so no spiral, canting or other order lies lower.", "Moments this small change their size as they turn, which the model leaves out, so the temperatures may be wrong by a factor of two or more. Couplings that oppose this order cancel 39% of those that favour it. The Monte Carlo's figure is sensitive to errors in that share.", "The magnons are from linear spin-wave theory without anisotropy. The higher magnons would be broadened by the electrons' spin flips. The model holds these small moments at a fixed size, so its magnons may be far off.", "The response is on a k-mesh of 864 points, with a smearing of 0.1 eV.", "A metal's distant couplings converge slowly. In our test on 142 metals of up to 16 atoms, by the force theorem, a k-mesh 1.5 times as fine, with the couplings faded out by 36 Å, changed the mean-field temperature by a median 1%. It changed those stiffnesses and magnon speeds that we would give as values by a median 3%, and one in ten by over 14%, and it reversed the order's stability against small turns in 9 of the metals."]}, "run_times": {"this_property": ["r²SCAN single point (8 atoms, 128 k-points, spin-polarised, light settings): 13 s on 4 vCPUs (Intel Xeon).", "r²SCAN single point with exchange couplings (8 atoms, 864 k-points, spin-polarised): 5.5 min on 8 vCPUs (Intel Xeon).", "UppASD, classical Heisenberg Monte Carlo temperature scan with the model's ground state and spin waves (4 spins and 3,856 couplings per cell, supercells of some thousands of spins): 6.7 min on 4 vCPUs (AMD EPYC).", "Together these used 72 vCPU-minutes."]}}